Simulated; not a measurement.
{"formula": "CaH2P2O7", "space_group": "C2/c", "property": "surface energy and band edges", "of": {"face": "(0 1 0)", "termination": "2 H, with 2 O at 0.27 Å and 2 O at 0.97 Å beneath it as cut"}, "method": {"name": "r²SCAN on a slab, with HSE06 for the band edges that are marked so", "program": "dft", "known_error": "In our tests on ten faces, ionisation energies were on average 0.4 eV off in HSE06 and 0.8 in r²SCAN, and up to 1.1 and 1.7 too low (MgO), and seven faces' affinities 0.3 and 0.4 eV off on average, and up to 0.9 and 1.2; the surface energy is untested."}, "notes": ["The band edges are the crystal's own, and leave out the face's states in the gap.", "The cut isn't flat, but goes round some atoms.", "The slab is bare and stoichiometric. A learned potential (PET-OMat) chose its cut and starting positions, from which r²SCAN relaxed it, with its middle held. A reconstruction may have been missed.", "The remaining notes are on the crystal's structure and ground state.", "The gap in r²SCAN is typically 20 to 30% too narrow, by our tests."], "caution": "Some of these results are doubtful; see the notes after them.", "values": {"surface_energy_J_per_m2": 0.59, "ionisation_energy_eV": 8.44, "electron_affinity_eV": 1.91, "ionisation_energy_hse06_eV": 9.3, "electron_affinity_hse06_eV": 1.6, "gap_at_face_eV": 6.08, "filled_surface_states_above_valence_top_eV": 0.45, "tensile_surface_stress_averaged_over_directions_N_per_m": 0.6, "outer_atoms_move_out_from_slab_middle_A": {"H": -0.53}}, "structure": {"cell": {"a": 7.355, "b": 8.094, "c": 9.81, "beta": 100.97}, "sites": [["Ca", "4a", 0, 0, 0], ["H", "8f", 0.2138, 0.293, 0.1509], ["P", "8f", 0.1643, 0.3849, 0.6907], ["O", "4e", 0, 0.5252, 0.25], ["O", "8f", 0.0918, 0.24, 0.6049], ["O", "8f", 0.1949, 0.1728, 0.174], ["O", "8f", 0.2433, 0.0206, 0.8755]], "relaxed_in": "r²SCAN", "starting_structure": "a calculated one from the Materials Project", "slab": {"atoms": 120, "thickness_A": 20.2, "surface_cell": {"a": 7.36, "b": 9.81, "gamma": 101.0}}}, "ground_state": {"method": "r²SCAN", "program": "dft", "energy_above_hull_meV_per_atom": 0, "magnetic_order": "none"}, "notes_on_the_results": {"notes": ["Relaxing moves H atoms by up to 1.1 Å, so the values are of a face that has rearranged, and may no longer end as it was cut.", "The gap is wider than any in our tests, so the band edges may be off by more than in those.", "The cut breaks 5.6 Ca–O (2.24 Å) bonds per nm², besides 5.6 H···O (1.57 Å) hydrogen bonds, for the two new faces together."]}, "run_times": {"this_property": ["The learned potential PET-OMat, first guess at the structure, which DFT may not use (24 atoms): 8 s on 4 vCPUs (AMD EPYC).", "The learned potential PET-OMat, screening and relaxations of candidate slabs, 3 runs (at most 128 atoms): from 3.1 min (1 face) to 13 min (12 faces) on 16 vCPUs (AMD EPYC), summing to 20 min.", "r²SCAN relaxation in a fixed cell, 5 runs (6 k-points, cell with vacuum): from 30 s (72 atoms, 8 steps) to 76 s (144 atoms, 7 steps) on 16 vCPUs (AMD EPYC), summing to 4.4 min.", "r²SCAN single point, 8 runs: from 9 s (48 atoms, 3×3×3 k-mesh) to 72 s (144 atoms, 8 k-points, cell with vacuum) on 16 vCPUs (AMD EPYC), summing to 4.1 min.", "r²SCAN single point, 2 runs (24 atoms): 12 s (54 k-points) and 17 s (64 k-points) on 4 vCPUs (AMD EPYC).", "r²SCAN single point with band energies, 2 runs (cell with vacuum): 1.7 min (120 atoms, 9 k-points, bands at 17 k-points) and 2.7 min (144 atoms, 8 k-points, bands at 22 k-points) on 16 vCPUs (AMD EPYC).", "r²SCAN single point with band energies, 2 runs (24 atoms, bands at 1 k-point): 6 s (18 k-points) and 10 s (30 k-points) on 4 vCPUs (AMD EPYC).", "HSE06 single point with band energies (24 atoms, 18 k-points, bands at 1 k-point): 10 s on 16 vCPUs (AMD EPYC).", "HSE06 single point, 2 runs (cell with vacuum): 73 s (72 atoms, 4 k-points) and 1.7 min (96 atoms, 3 k-points) on 16 vCPUs (AMD EPYC).", "Together these used 9.6 vCPU-hours.", "These runs were for 3 cuts of its faces together."]}}